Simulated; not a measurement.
{"material": "amorphous Hf₀.₈Al₀.₂O₁.₃₈N₀.₃₅ on monolayer WSe₂", "family": "amorphous insulators on monolayer channels", "design": {"channel": "WSe2", "host": "Hf", "guest": "Al", "share": 0.2, "nitrogen": 0.2}, "what": "one cell of amorphous Hf₀.₈Al₀.₂O₁.₃₈N₀.₃₅", "formula": "Al8Hf32N14O55", "method": "Quenched from the melt with the learned potential PET-MAD, which also gave the vibrations, and relaxed with its cell in r²SCAN (our DFT code). The gap with vibrations is from one snapshot, so its difference from the gap at rest is noisy. A gap is at Γ. It passes over one filled level for every 20 anions, and up to as many empty ones that are spread over fewer than ten atoms. The optical permittivity is from r²SCAN in VASP.", "check_against_measurements": {"summary": "This method failed its check, against 20 barriers for holes by photoemission on MoS₂ and WS₂ of one or more layers. A change of insulator was 1.31 eV off (root mean square), where 0.5 was allowed and predicting no change gives 1.28. The values were 1.0 eV off, and the worst, one each of TiO₂ and ZnO, 2.5 eV. Three changes of channel on silica were 0.95 eV off, against 0.57. Six conduction edges by internal photoemission were from 0.4 eV too low to 1.4 eV too high. These figures are from before hydrogen was tethered to the anions in the melt. The channel's gap, which the barrier for electrons subtracts, is unchecked, as are the density, the permittivity and the bonds.", "properties": {}}, "caveats": ["By our own rule, a cell is partly crystallised if its cations' strongest Bragg peak is over half a perfect crystal's. Glassy ones have 0.15 to 0.4 of it, and some lie between.", "The hybrid's gaps of these glasses can miss those of real films by about 2 eV either way. Silica's is 9.9 eV against a measured 8.9 (Afanas'ev and Stesmans, 2000)."], "quench_ps": 14.1, "partly_crystallised": false, "density_g_cm3": 8.148, "optical_permittivity_zz": 4.322, "gap_ev": {"r2scan": 3.508, "hse06": 4.363, "dielectric_dependent_pbe0": 4.959, "dielectric_dependent_pbe0_with_vibrations": 4.524}, "cations": {"Al": {"anions_around": 4.875, "median_bond_angstrom": 1.853}, "Hf": {"anions_around": 6.062, "median_bond_angstrom": 2.119}}, "largest_force_left_ev_angstrom": 0.041, "structure_from_learned_potential": {"lattice_angstrom": [[11.297, 0.0, 0.0], [0.0, 11.297, 0.0], [0.0, 0.0, 11.297]], "sites_fractional": [["Al", 0.5596, 0.9721, 0.4044], ["N", 0.7766, 0.7439, 0.6398], ["N", 0.1701, 0.2337, 0.9655], ["Hf", 0.0803, 0.8766, 0.5904], ["O", 0.5031, 0.9599, 0.0065], ["N", 0.1298, 0.5355, 0.8408], ["O", 0.1347, 0.9223, 0.0894], ["O", 0.1277, 0.0164, 0.3362], ["O", 0.374, 0.4517, 0.9385], ["O", 0.5693, 0.4846, 0.7738], ["Hf", 0.1854, 0.3436, 0.5651], ["O", 0.7157, 0.0355, 0.0182], ["O", 0.2628, 0.6965, 0.9962], ["N", 0.9937, 0.5741, 0.5151], ["O", 0.5553, 0.246, 0.6656], ["Al", 0.6174, 0.0951, 0.6705], ["Hf", 0.6441, 0.8474, 0.0064], ["O", 0.8879, 0.2845, 0.4535], ["Al", 0.224, 0.0884, 0.4569], ["Hf", 0.3027, 0.3332, 0.0482], ["O", 0.9013, 0.3632, 0.9825], ["Al", 0.6224, 0.3346, 0.773], ["Hf", 0.8525, 0.4638, 0.3789], ["Hf", 0.8441, 0.0391, 0.861], ["Hf", 0.1201, 0.3408, 0.2698], ["O", 0.566, 0.6586, 0.6194], ["O", 0.4488, 0.2202, 0.0578], ["O", 0.1623, 0.4386, 0.1175], ["Hf", 0.2404, 0.6038, 0.1398], ["Hf", 0.3436, 0.8682, 0.0533], ["O", 0.3717, 0.625, 0.7922], ["O", 0.9181, 0.8248, 0.4704], ["O", 0.2278, 0.8, 0.6875], ["Hf", 0.4283, 0.1435, 0.2285], ["Hf", 0.134, 0.8454, 0.2684], ["O", 0.9995, 0.4591, 0.2951], ["Hf", 0.8444, 0.1164, 0.1417], ["O", 0.69, 0.1239, 0.8148], ["N", 0.222, 0.4298, 0.4022], ["N", 0.007, 0.1921, 0.2065], ["Hf", 0.9713, 0.1271, 0.3851], ["Al", 0.9842, 0.8776, 0.0393], ["O", 0.1138, 0.6559, 0.2533], ["O", 0.4676, 0.3015, 0.3292], ["Al", 0.2819, 0.4957, 0.8221], ["Hf", 0.3347, 0.805, 0.5149], ["Hf", 0.6681, 0.6136, 0.2208], ["Hf", 0.5174, 0.6105, 0.9196], ["O", 0.2528, 0.2344, 0.197], ["Hf", 0.8756, 0.2562, 0.639], ["N", 0.1591, 0.7925, 0.4458], ["O", 0.1234, 0.2181, 0.4364], ["Hf", 0.5608, 0.1234, 0.9454], ["Hf", 0.4101, 0.4749, 0.3581], ["Hf", 0.0072, 0.5411, 0.7012], ["O", 0.2938, 0.432, 0.6817], ["Hf", 0.815, 0.8342, 0.308], ["O", 0.3163, 0.029, 0.1375], ["O", 0.2907, 0.7808, 0.2053], ["O", 0.564, 0.0476, 0.2678], ["O", 0.6568, 0.9407, 0.6863], ["O", 0.844, 0.0322, 0.2944], ["N", 0.231, 0.9883, 0.5849], ["O", 0.3034, 0.2179, 0.5793], ["O", 0.0285, 0.776, 0.9296], ["N", 0.803, 0.6561, 0.3442], ["O", 0.6288, 0.3074, 0.927], ["N", 0.3323, 0.6218, 0.4885], ["O", 0.7303, 0.2416, 0.1399], ["O", 0.7699, 0.5197, 0.5296], ["O", 0.0303, 0.7261, 0.7065], ["Hf", 0.4607, 0.2332, 0.504], ["N", 0.0381, 0.3511, 0.6817], ["O", 0.4777, 0.4177, 0.5209], ["Hf", 0.3381, 0.9627, 0.7355], ["Hf", 0.1438, 0.6037, 0.4223], ["O", 0.9584, 0.8426, 0.1941], ["O", 0.6992, 0.9037, 0.4296], ["O", 0.639, 0.5429, 0.0426], ["O", 0.8278, 0.8568, 0.9591], ["O", 0.9773, 0.0307, 0.5322], ["O", 0.7608, 0.365, 0.7066], ["O", 0.6975, 0.7913, 0.1695], ["O", 0.275, 0.8961, 0.8881], ["O", 0.4629, 0.0771, 0.8006], ["O", 0.7707, 0.1158, 0.6033], ["O", 0.9585, 0.0415, 0.0137], ["Hf", 0.0349, 0.3215, 0.878], ["Hf", 0.173, 0.7254, 0.8411], ["O", 0.4889, 0.7396, 0.0424], ["N", 0.6325, 0.7358, 0.8514], ["O", 0.7556, 0.4548, 0.2241], ["N", 0.8616, 0.5732, 0.7949], ["Hf", 0.1446, 0.1072, 0.104], ["O", 0.5407, 0.5862, 0.3249], ["Hf", 0.7162, 0.5646, 0.6883], ["Hf", 0.8094, 0.9333, 0.5848], ["Hf", 0.4272, 0.5526, 0.6241], ["Al", 0.8556, 0.6757, 0.5056], ["N", 0.9141, 0.931, 0.7379], ["O", 0.3596, 0.1125, 0.3892], ["O", 0.3701, 0.493, 0.1813], ["O", 0.4457, 0.87, 0.4067], ["Al", 0.6018, 0.7948, 0.693], ["O", 0.4486, 0.8501, 0.6638], ["O", 0.547, 0.0767, 0.5244], ["Hf", 0.7414, 0.3862, 0.0469], ["Hf", 0.8738, 0.7584, 0.8074], ["O", 0.9316, 0.1877, 0.808]]}, "structure_after_r2scan": {"lattice_angstrom": [[11.171, 0.034, -0.286], [0.034, 11.331, -0.183], [-0.286, -0.183, 11.286]], "sites_fractional": [["Al", 0.5573, 0.97, 0.4074], ["N", 0.7705, 0.7492, 0.6397], ["N", 0.1683, 0.234, 0.9612], ["Hf", 0.0823, 0.8791, 0.5899], ["O", 0.508, 0.9636, 0.011], ["N", 0.1277, 0.5281, 0.8462], ["O", 0.1325, 0.9221, 0.0924], ["O", 0.1255, 0.0134, 0.3449], ["O", 0.3738, 0.4499, 0.9412], ["O", 0.5681, 0.4843, 0.7719], ["Hf", 0.1786, 0.3453, 0.5584], ["O", 0.7234, 0.0245, 0.9953], ["O", 0.2714, 0.6956, 0.9946], ["N", 0.9918, 0.5709, 0.5109], ["O", 0.5494, 0.2474, 0.6677], ["Al", 0.6078, 0.0957, 0.6885], ["Hf", 0.6499, 0.8461, 0.0038], ["O", 0.88, 0.2822, 0.4512], ["Al", 0.2274, 0.0933, 0.4631], ["Hf", 0.3066, 0.334, 0.05], ["O", 0.8949, 0.3667, 0.9857], ["Al", 0.6273, 0.3294, 0.7797], ["Hf", 0.8527, 0.4625, 0.3838], ["Hf", 0.8446, 0.0512, 0.8401], ["Hf", 0.1141, 0.3426, 0.2569], ["O", 0.558, 0.6615, 0.6228], ["O", 0.449, 0.2188, 0.0642], ["O", 0.1505, 0.4369, 0.1057], ["Hf", 0.2349, 0.6017, 0.1298], ["Hf", 0.3522, 0.8664, 0.0566], ["O", 0.3637, 0.6232, 0.7938], ["O", 0.919, 0.821, 0.4791], ["O", 0.2359, 0.8032, 0.6846], ["Hf", 0.4271, 0.1427, 0.2311], ["Hf", 0.1406, 0.8456, 0.2671], ["O", 0.9961, 0.4636, 0.2945], ["Hf", 0.8456, 0.1097, 0.1291], ["O", 0.6892, 0.1607, 0.8246], ["N", 0.2191, 0.4278, 0.3976], ["N", 0.0039, 0.1906, 0.1984], ["Hf", 0.9709, 0.1237, 0.3804], ["Al", 0.984, 0.8722, 0.038], ["O", 0.1149, 0.6561, 0.2435], ["O", 0.4688, 0.2989, 0.3324], ["Al", 0.2803, 0.4908, 0.8223], ["Hf", 0.34, 0.7978, 0.5157], ["Hf", 0.662, 0.6149, 0.2224], ["Hf", 0.5189, 0.6086, 0.9193], ["O", 0.2506, 0.2364, 0.1934], ["Hf", 0.874, 0.2595, 0.637], ["N", 0.1606, 0.7892, 0.4442], ["O", 0.1197, 0.2195, 0.4312], ["Hf", 0.5716, 0.1318, 0.9583], ["Hf", 0.4091, 0.4723, 0.3602], ["Hf", 0.0067, 0.5395, 0.6982], ["O", 0.2911, 0.4317, 0.6787], ["Hf", 0.8193, 0.8341, 0.3077], ["O", 0.3147, 0.0294, 0.134], ["O", 0.2952, 0.7787, 0.2033], ["O", 0.5614, 0.0435, 0.2734], ["O", 0.6736, 0.9473, 0.7211], ["O", 0.8416, 0.0292, 0.2801], ["N", 0.229, 0.9947, 0.5903], ["O", 0.3012, 0.2196, 0.5726], ["O", 0.0404, 0.7754, 0.9275], ["N", 0.8005, 0.6564, 0.3451], ["O", 0.6091, 0.3257, 0.9342], ["N", 0.3305, 0.6157, 0.4867], ["O", 0.7154, 0.2243, 0.1144], ["O", 0.7688, 0.5222, 0.5307], ["O", 0.0383, 0.7221, 0.7046], ["Hf", 0.4616, 0.2313, 0.506], ["N", 0.0369, 0.3523, 0.6785], ["O", 0.4811, 0.4168, 0.5232], ["Hf", 0.3403, 0.965, 0.7396], ["Hf", 0.136, 0.6008, 0.4131], ["O", 0.9609, 0.8396, 0.1952], ["O", 0.7034, 0.9081, 0.4284], ["O", 0.645, 0.5467, 0.0436], ["O", 0.8343, 0.8374, 0.9664], ["O", 0.9652, 0.0344, 0.5272], ["O", 0.7582, 0.3691, 0.705], ["O", 0.6991, 0.7907, 0.1716], ["O", 0.2798, 0.8951, 0.8898], ["O", 0.4751, 0.0782, 0.801], ["O", 0.7725, 0.1118, 0.6311], ["O", 0.9592, 0.0381, 0.0024], ["Hf", 0.0362, 0.3384, 0.8845], ["Hf", 0.1837, 0.7284, 0.8367], ["O", 0.4962, 0.74, 0.0442], ["N", 0.6289, 0.7314, 0.8517], ["O", 0.7445, 0.448, 0.2304], ["N", 0.8656, 0.5776, 0.7916], ["Hf", 0.1426, 0.1069, 0.0924], ["O", 0.5347, 0.5857, 0.3219], ["Hf", 0.7116, 0.5634, 0.6891], ["Hf", 0.8088, 0.9338, 0.5882], ["Hf", 0.4252, 0.5482, 0.6281], ["Al", 0.8498, 0.6765, 0.5087], ["N", 0.9308, 0.9306, 0.7368], ["O", 0.3592, 0.1084, 0.3883], ["O", 0.3601, 0.4847, 0.1808], ["O", 0.4457, 0.8648, 0.4095], ["Al", 0.6078, 0.7983, 0.6993], ["O", 0.4574, 0.8614, 0.6647], ["O", 0.5493, 0.071, 0.5336], ["Hf", 0.7373, 0.3859, 0.0531], ["Hf", 0.883, 0.7611, 0.8071], ["O", 0.9356, 0.1975, 0.8069]]}, "run_times": ["r²SCAN and HSE06 on the channel in our DFT code, 2 runs (3 to 12 atoms): 24 to 45 s each on 16 vCPUs (AMD EPYC, Intel Xeon).", "melt, quench and vibrations of the glass with PET-MAD, 6 runs (109 atoms): 2,021 to 3,197 s each on 4 vCPUs (AMD EPYC).", "r²SCAN relaxation of the glass in our DFT code, 6 runs (109 atoms): 165 to 440 s each on 16 vCPUs (AMD EPYC).", "levels of the glass in our DFT code, once with HSE06 and twice with dielectric-dependent PBE0, 6 runs (109 atoms): 573 to 859 s each on 16 vCPUs (AMD EPYC, Intel Xeon).", "melt and quench of the film with PET-MAD, 16 runs (137 atoms): 1,731 to 6,063 s each on 4 vCPUs (AMD EPYC).", "relaxation of the sheet on the film with PET-MAD and D3, 16 runs (173 atoms): 442 to 648 s each on 4 vCPUs (AMD EPYC).", "r²SCAN+rVV10 relaxation of the stack in our DFT code, 16 runs (173 atoms): 139 to 261 s each on 16 vCPUs (AMD EPYC, Intel Xeon)."]}